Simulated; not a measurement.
{"formula": "K2Ge3Te5", "space_group": "C2/m", "property": "effective masses", "method": {"name": "r²SCAN+rVV10 without spin–orbit coupling or phonons, as the bare bands' conductivity masses, averaged over each edge's carriers at 300 K", "program": "The DFT code and BoltzTraP2 26.3.1"}, "notes": ["A carrier's mass is the harmonic mean over directions.", "The distance to the next band is the least at one k-point, among the states within 0.1 eV of the edge.", "Coordinates of k are in the reciprocal axes of the conventional cell."], "caution": "Some of these results are doubtful; see the notes after them.", "values": {"electron_mass_mₑ": 0.29, "electron_masses_by_direction_mₑ": {"along b": 0.17, "at 8° from c": 0.29, "at 8° from the normal to the bc plane": 1.5}, "electron_density_of_states_mass_mₑ": 0.62, "effective_density_of_conduction_states_at_300_K_per_cm3": 1.2e+19, "conduction_bottom_at": "near k = (0.17, 0, −0.29)", "distance_to_the_next_conduction_band_eV": 1.03, "hole_mass_mₑ": 0.69, "hole_masses_by_direction_mₑ": {"at 6° from c": 0.39, "along b": 0.64, "at 6° from the normal to the bc plane": 5.0}, "hole_density_of_states_mass_mₑ": 2.2, "effective_density_of_valence_states_at_300_K_per_cm3": 8.4e+19, "valence_top_at": "near k = (0.24, 0.1, −0.45)", "distance_to_the_next_valence_band_eV": 0.24}, "structure": {"cell": {"a": 16.181, "b": 4.276, "c": 11.23, "beta": 121.2}, "sites": [["K", "4i", 0.1748, 0, 0.748], ["Ge", "2a", 0, 0, 0], ["Ge", "4i", 0.4415, 0, 0.688], ["Te", "2d", 0, 0.5, 0.5], ["Te", "4i", 0.1598, 0, 0.2975], ["Te", "4i", 0.4, 0, 0.0616]], "relaxed_in": "r²SCAN+rVV10", "starting_structure": "a calculated one from the Alexandria database"}, "ground_state": {"method": "r²SCAN+rVV10", "program": "dft", "energy_above_hull_meV_per_atom": 45, "magnetic_order": "none"}, "notes_on_the_results": {"notes": ["The gap of these bands, 0.12 eV, is well under HSE06's with spin–orbit coupling, 0.28, so a light band's mass is probably too light.", "The remaining notes are on the crystal's structure and ground state.", "In r²SCAN+rVV10, a gap as narrow as this crystal's is often half the real one, or less."], "on_the_method": {"known_error": "These bands' gap is far from HSE06's, which our tests don't cover, and a light band's mass can then be off by a factor of two or more."}}, "run_times": {"this_property": ["r²SCAN+rVV10 single point with band energies, 6 runs (10 atoms, 81 k-points): from 10 s (bands at 58 k-points) to 30 s (bands at 320 k-points) on 16 vCPUs (Intel Xeon), summing to 2.1 min.", "r²SCAN+rVV10 single point with band energies (10 atoms, 81 k-points, bands at 2 k-points): 16 s on 4 vCPUs (Intel Xeon).", "BoltzTraP2, band interpolation and Boltzmann transport (10 atoms, 3 bands, 618 irreducible k-points): 25 s on 4 vCPUs (AMD EPYC).", "Together these used 37 vCPU-minutes."]}}